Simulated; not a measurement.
{"formula": "La3MgC4", "space_group": "C2/m", "property": "relaxed structure and formation energy", "method": {"name": "r²SCAN", "program": "dft", "known_error": "On alloys and other crystals with few anions or none in our tests, it missed measured formation enthalpies by 0.05 eV per atom and volumes by 1.5% on average. Its competing phases and elements may have used any of our builds. Put on one zero, their energies agreed within 0.13 meV per atom in nine of ten, but about one magnetic run in fifty ended in another state."}, "notes": ["A learned potential took the relaxation's first steps, and DFT finished it. No distortion of lower symmetry was looked for, except any that an order of spins or orbitals brings, so the crystal may be unstable against one.", "The hull is built from a list of measured and predicted phases of these elements, in the same method. Most of those were relaxed by a learned potential and then loosely by DFT, which in a few left the potential's cell as it was.", "The states at the Fermi level are averaged over about 0.1 eV.", "A label such as La1 counts that element's sites, in the structure's order.", "The formation energy is relative to double hcp La, hcp Mg and graphite.", "Our list of phases has no other structure of this formula, so none was compared."], "values": {"formation_energy_eV_per_atom": -0.171, "energy_above_hull_meV_per_atom": 116, "cohesive_energy_eV_per_atom": 5.67, "band_gap_eV": 0.0, "states_at_fermi_level_per_eV_per_atom": 0.5, "unenhanced_sommerfeld_coefficient_mJ_per_K2_per_mol_of_atoms": 1.17, "density_g_per_cm3": 5.68, "volume_Å3_per_atom": 17.88, "magnetic_order": "none", "dimensions_of_bonding": 3, "is_polar": false, "nearest_neighbours_Å": {"C–C": 1.36, "Mg–C": 2.6, "La–C": 2.75}, "neighbours": {"La1": "8 C (4 at 2.77 and 4 at 2.89 Å), 4 Mg (2 at 3.18 and 2 at 3.21 Å) and 6 La (4 at 3.61 and 2 at 4.02 Å)", "La2": "6 C (2 at 2.75, 2 at 2.76 and 2 at 2.85 Å), 2 Mg at 3.30 Å and 8 La at 3.61 to 4.02 Å", "Mg": "4 C at 2.60 Å and 8 La (2 at 3.18, 2 at 3.21 and 4 at 3.30 Å)", "C": "1 C at 1.36 Å, 1 Mg at 2.60 Å and 5 La at 2.75 to 2.89 Å"}, "lowest_mixture_of_other_formulas": [{"formula": "La4C7", "space_group": "P2_1/c", "share_of_atoms": 0.611, "formation_energy_eV_per_atom": -0.325, "structure_is_by_analogy": true}, {"formula": "LaC", "space_group": "P-1", "share_of_atoms": 0.222, "formation_energy_eV_per_atom": -0.287, "structure_is_from": "Alexandria"}, {"formula": "LaMg3", "space_group": "Fm-3m", "share_of_atoms": 0.167, "formation_energy_eV_per_atom": -0.152, "structure_is_from": "the Materials Project"}], "energy_above_that_mixture_meV_per_atom": 116}, "structure": {"cell": {"a": 6.367, "b": 14.329, "c": 4.019, "beta": 128.72}, "sites": [["La", "2a", 0, 0, 0], ["La", "4h", 0, 0.3176, 0.5], ["Mg", "2b", 0, 0.5, 0], ["C", "8j", 0.1363, 0.1306, 0.6562]], "relaxed_in": "r²SCAN", "before_relaxation": {"source": "a calculated one from the Alexandria database", "space_group": "C2/m", "cell": {"a": 6.377, "b": 14.358, "c": 3.993, "beta": 128.34}, "sites": [["La", "2a", 0, 0, 0], ["La", "4h", 0, 0.3173, 0.5], ["Mg", "2b", 0, 0.5, 0], ["C", "8j", 0.1359, 0.131, 0.6578]]}}, "notes_on_the_results": {"notes": ["Through its 8 C, La1 shares faces with 2 La, edges with 8 La and 4 Mg, and corners with 8 La. Through its 6 C, La2 shares edges with 10 La and 2 Mg, and corners with 4 La (La–C–La 147°) and 2 Mg. Through its 4 C, Mg shares edges with 8 La, and corners with 4 La.", "No lower state came from starting with parallel or opposed spins."]}, "run_times": {"relaxation_and_ground_state": ["The learned potential PET-MAD, first guess at the structure, which DFT may not use (8 atoms): 14 s on 4 vCPUs (AMD EPYC).", "r²SCAN single point, 8 runs (8 atoms): from 15 s (240 k-points, light settings) to 57 s (240 k-points, spin-polarised, light settings) on 4 vCPUs (Intel Xeon), summing to 3.9 min.", "r²SCAN single point, 3 runs (16 atoms, 120 k-points, spin-polarised, light settings): 12 to 21 s each on 16 vCPUs (Intel Xeon), summing to 49 s.", "r²SCAN relaxation, 2 runs (8 atoms): 10 s (288 k-points, 10 steps) and 35 s (640 k-points, 6 steps) on 16 vCPUs.", "r²SCAN single point with band energies (8 atoms, 320 k-points, bands at 440 k-points): 20 s on 16 vCPUs (Intel Xeon).", "Together these used 47 vCPU-minutes."]}}